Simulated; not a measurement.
{"series": "on amorphous SiO₂ with 4.1 OH per nm²: SiH₃L binds at O–H and loses L as HL", "what_changes": "the ligand L", "about": "These values are gathered from the members' own records, and the series may have further members that aren't given here. A pair of members is compared in the methods that have both. The methods disagree on it if two put it in opposite orders, each by more than any stated margin, and it's otherwise too close to tell if one is within that margin. Signs are counted likewise. A percentage is null where the mean size is within the margin. Agreement between methods doesn't show that they're right.", "quantities": [{"quantity": "the barrier from the lowest earlier minimum on the surface to the saddle, in eV", "methods_and_checks": ["Plane-wave PAW DFT on slabs in the DFT code, with no zero-point terms. A learned potential proposed the structures, r²SCAN+rVV10 converged them, and any other method is a single point on those. This sort of step missed our check against measurements. Against 4 measured apparent activation energies, of silanes with silica's OH and of water with Al–CH₃, with zero-point terms added, r²SCAN+rVV10 was off by 0.27 eV on average (31% of their mean size), and too low in 2. On the same structures the error was 0.26 eV (30%) in HSE06-D3(BJ), 0.28 eV (33%) in rev-vdW-DF2, 0.48 eV (56%) in RPBE. Of 5 differences over 0.3 eV between those cases, r²SCAN+rVV10 had the right sign in 3, and was off by 0.45 eV (55%) on average. One reference was measured in supercritical CO₂, and one is our slope through two measured rates. No barrier of a metal precursor, or on a nitride, was checked. As a rough test of energies, one molecule's ligand exchanges in r²SCAN+rVV10 released this share of a whole cycle's measured heat, which includes the film's condensation: 72% for Al₂O₃. RPBE has no dispersion term, so can put a state that dispersion binds, as it does a large adsorbed molecule, far too high. The methods' agreement is therefore also counted without it. A value “on a cluster” is a hybrid's on the slab, corrected to the named method on a cluster that is cut from it, and so isn't independent of that hybrid's."], "members": [{"member": "NEt₂", "note": "It lies at whichever site of one amorphous patch its own search chose, so a difference from another member can be that of their sites.", "r²SCAN+rVV10": 0.22, "CCSD(T) on a cluster": 0.19, "HSE06-D3(BJ)": 0.23, "rev-vdW-DF2": 0.37, "RPBE": 0.6, "ωB97M-V": 0.14}, {"member": "NMe₂", "note": "Its own record lists a doubt. It lies at whichever site of one amorphous patch its own search chose, so a difference from another member can be that of their sites. Its saddle is very loose, or another motion's.", "r²SCAN+rVV10": 0.15, "CCSD(T) on a cluster": 0.14, "HSE06-D3(BJ)": 0.2, "rev-vdW-DF2": 0.14, "RPBE": 0.34, "ωB97M-V": 0.11}, {"member": "NSi₂H₆", "note": "It lies at whichever site of one amorphous patch its own search chose, so a difference from another member can be that of their sites.", "r²SCAN+rVV10": 0.59, "CCSD(T) on a cluster": 0.74, "HSE06-D3(BJ)": 0.72, "rev-vdW-DF2": 0.5, "RPBE": 0.52, "ωB97M-V": 0.66}, {"member": "NiPr₂", "note": "It lies at whichever site of one amorphous patch its own search chose, so a difference from another member can be that of their sites.", "r²SCAN+rVV10": 0.21, "CCSD(T) on a cluster": 0.2, "HSE06-D3(BJ)": 0.2, "rev-vdW-DF2": 0.21, "RPBE": 0.25, "ωB97M-V": 0.17}, {"member": "SiH₃", "note": "It lies at whichever site of one amorphous patch its own search chose, so a difference from another member can be that of their sites.", "r²SCAN+rVV10": 1.84, "CCSD(T) on a cluster": 2.07, "HSE06-D3(BJ)": 1.92, "rev-vdW-DF2": 1.83, "RPBE": 1.84, "ωB97M-V": 1.98}], "agreement": {"margin": 0.03, "all methods but CCSD(T) on a cluster and RPBE": {"on_each_member's_sign": {"agree": 5, "disagree": 0}, "on_each_pair's_order": {"agree": 7, "disagree": 0, "too_close_to_tell": 3}}, "all methods": {"on_each_member's_sign": {"agree": 5, "disagree": 0}, "on_each_pair's_order": {"agree": 6, "disagree": 2, "too_close_to_tell": 2}}, "HSE06-D3(BJ) against r²SCAN+rVV10": {"on_each_member's_sign": {"agree": 5, "disagree": 0}, "on_each_pair's_order": {"agree": 7, "disagree": 0, "too_close_to_tell": 3}, "mean_difference": 0.052, "mean_absolute_difference_as_percent_of_the_mean_size": 9.3, "mean_absolute_difference_in_changes_between_members_as_percent_of_their_mean_size": 9.3}, "rev-vdW-DF2 against r²SCAN+rVV10": {"on_each_member's_sign": {"agree": 5, "disagree": 0}, "on_each_pair's_order": {"agree": 9, "disagree": 0, "too_close_to_tell": 1}, "mean_difference": 0.008, "mean_absolute_difference_as_percent_of_the_mean_size": 8.6, "mean_absolute_difference_in_changes_between_members_as_percent_of_their_mean_size": 13.0}, "ωB97M-V against r²SCAN+rVV10": {"on_each_member's_sign": {"agree": 5, "disagree": 0}, "on_each_pair's_order": {"agree": 8, "disagree": 0, "too_close_to_tell": 2}, "mean_difference": 0.01, "mean_absolute_difference_as_percent_of_the_mean_size": 12.3, "mean_absolute_difference_in_changes_between_members_as_percent_of_their_mean_size": 14.6}, "CCSD(T) on a cluster against r²SCAN+rVV10": {"on_each_member's_sign": {"agree": 5, "disagree": 0}, "on_each_pair's_order": {"agree": 9, "disagree": 0, "too_close_to_tell": 1}, "mean_difference": 0.066, "mean_absolute_difference_as_percent_of_the_mean_size": 14.3, "mean_absolute_difference_in_changes_between_members_as_percent_of_their_mean_size": 18.1}, "RPBE against r²SCAN+rVV10": {"on_each_member's_sign": {"agree": 5, "disagree": 0}, "on_each_pair's_order": {"agree": 7, "disagree": 2, "too_close_to_tell": 1}, "mean_difference": 0.108, "mean_absolute_difference_as_percent_of_the_mean_size": 22.6, "mean_absolute_difference_in_changes_between_members_as_percent_of_their_mean_size": 29.0}}}, {"quantity": "the largest rise on the whole way from the reactants to the products, any desorption included, in eV", "methods_and_checks": ["Plane-wave PAW DFT on slabs in the DFT code, with no zero-point terms. A learned potential proposed the structures, r²SCAN+rVV10 converged them, and any other method is a single point on those. This sort of step missed our check against measurements. Against 4 measured apparent activation energies, of silanes with silica's OH and of water with Al–CH₃, with zero-point terms added, r²SCAN+rVV10 was off by 0.27 eV on average (31% of their mean size), and too low in 2. On the same structures the error was 0.26 eV (30%) in HSE06-D3(BJ), 0.28 eV (33%) in rev-vdW-DF2, 0.48 eV (56%) in RPBE. Of 5 differences over 0.3 eV between those cases, r²SCAN+rVV10 had the right sign in 3, and was off by 0.45 eV (55%) on average. One reference was measured in supercritical CO₂, and one is our slope through two measured rates. No barrier of a metal precursor, or on a nitride, was checked. As a rough test of energies, one molecule's ligand exchanges in r²SCAN+rVV10 released this share of a whole cycle's measured heat, which includes the film's condensation: 72% for Al₂O₃. RPBE has no dispersion term, so can put a state that dispersion binds, as it does a large adsorbed molecule, far too high. The methods' agreement is therefore also counted without it. A value “on a cluster” is a hybrid's on the slab, corrected to the named method on a cluster that is cut from it, and so isn't independent of that hybrid's."], "members": [{"member": "NEt₂", "note": "It lies at whichever site of one amorphous patch its own search chose, so a difference from another member can be that of their sites.", "r²SCAN+rVV10": 0.56, "CCSD(T) on a cluster": 0.61, "HSE06-D3(BJ)": 0.62, "rev-vdW-DF2": 0.51, "RPBE": 0.61, "ωB97M-V": 0.64}, {"member": "NMe₂", "note": "Its own record lists a doubt. It lies at whichever site of one amorphous patch its own search chose, so a difference from another member can be that of their sites.", "r²SCAN+rVV10": 0.67, "CCSD(T) on a cluster": 0.65, "HSE06-D3(BJ)": 0.67, "rev-vdW-DF2": 0.61, "RPBE": 0.34, "ωB97M-V": 0.68}, {"member": "NSi₂H₆", "note": "It lies at whichever site of one amorphous patch its own search chose, so a difference from another member can be that of their sites.", "r²SCAN+rVV10": 0.59, "CCSD(T) on a cluster": 0.74, "HSE06-D3(BJ)": 0.72, "rev-vdW-DF2": 0.5, "RPBE": 0.86, "ωB97M-V": 0.66}, {"member": "NiPr₂", "note": "It lies at whichever site of one amorphous patch its own search chose, so a difference from another member can be that of their sites.", "r²SCAN+rVV10": 0.51, "CCSD(T) on a cluster": 0.54, "HSE06-D3(BJ)": 0.59, "rev-vdW-DF2": 0.43, "RPBE": 0.58, "ωB97M-V": 0.59}, {"member": "SiH₃", "note": "It lies at whichever site of one amorphous patch its own search chose, so a difference from another member can be that of their sites.", "r²SCAN+rVV10": 1.84, "CCSD(T) on a cluster": 2.07, "HSE06-D3(BJ)": 1.92, "rev-vdW-DF2": 1.83, "RPBE": 2.05, "ωB97M-V": 1.98}], "agreement": {"margin": 0.03, "all methods but CCSD(T) on a cluster and RPBE": {"on_each_member's_sign": {"agree": 5, "disagree": 0}, "on_each_pair's_order": {"agree": 7, "disagree": 1, "too_close_to_tell": 2}}, "all methods": {"on_each_member's_sign": {"agree": 5, "disagree": 0}, "on_each_pair's_order": {"agree": 5, "disagree": 3, "too_close_to_tell": 2}}, "HSE06-D3(BJ) against r²SCAN+rVV10": {"on_each_member's_sign": {"agree": 5, "disagree": 0}, "on_each_pair's_order": {"agree": 7, "disagree": 1, "too_close_to_tell": 2}, "mean_difference": 0.07, "mean_absolute_difference_as_percent_of_the_mean_size": 8.4, "mean_absolute_difference_in_changes_between_members_as_percent_of_their_mean_size": 10.1}, "rev-vdW-DF2 against r²SCAN+rVV10": {"on_each_member's_sign": {"agree": 5, "disagree": 0}, "on_each_pair's_order": {"agree": 9, "disagree": 0, "too_close_to_tell": 1}, "mean_difference": -0.058, "mean_absolute_difference_as_percent_of_the_mean_size": 7.0, "mean_absolute_difference_in_changes_between_members_as_percent_of_their_mean_size": 6.9}, "ωB97M-V against r²SCAN+rVV10": {"on_each_member's_sign": {"agree": 5, "disagree": 0}, "on_each_pair's_order": {"agree": 8, "disagree": 0, "too_close_to_tell": 2}, "mean_difference": 0.076, "mean_absolute_difference_as_percent_of_the_mean_size": 9.1, "mean_absolute_difference_in_changes_between_members_as_percent_of_their_mean_size": 9.7}, "CCSD(T) on a cluster against r²SCAN+rVV10": {"on_each_member's_sign": {"agree": 5, "disagree": 0}, "on_each_pair's_order": {"agree": 8, "disagree": 1, "too_close_to_tell": 1}, "mean_difference": 0.088, "mean_absolute_difference_as_percent_of_the_mean_size": 11.5, "mean_absolute_difference_in_changes_between_members_as_percent_of_their_mean_size": 22.4}, "RPBE against r²SCAN+rVV10": {"on_each_member's_sign": {"agree": 5, "disagree": 0}, "on_each_pair's_order": {"agree": 5, "disagree": 3, "too_close_to_tell": 2}, "mean_difference": 0.054, "mean_absolute_difference_as_percent_of_the_mean_size": 22.3, "mean_absolute_difference_in_changes_between_members_as_percent_of_their_mean_size": 49.1}}}, {"quantity": "the saddle's energy from the gas, in eV", "methods_and_checks": ["Plane-wave PAW DFT on slabs in the DFT code, with no zero-point terms. A learned potential proposed the structures, r²SCAN+rVV10 converged them, and any other method is a single point on those. This sort of step missed our check against measurements. Against 4 measured apparent activation energies, of silanes with silica's OH and of water with Al–CH₃, with zero-point terms added, r²SCAN+rVV10 was off by 0.27 eV on average (31% of their mean size), and too low in 2. On the same structures the error was 0.26 eV (30%) in HSE06-D3(BJ), 0.28 eV (33%) in rev-vdW-DF2, 0.48 eV (56%) in RPBE. Of 5 differences over 0.3 eV between those cases, r²SCAN+rVV10 had the right sign in 3, and was off by 0.45 eV (55%) on average. One reference was measured in supercritical CO₂, and one is our slope through two measured rates. No barrier of a metal precursor, or on a nitride, was checked. As a rough test of energies, one molecule's ligand exchanges in r²SCAN+rVV10 released this share of a whole cycle's measured heat, which includes the film's condensation: 72% for Al₂O₃. RPBE has no dispersion term, so can put a state that dispersion binds, as it does a large adsorbed molecule, far too high. The methods' agreement is therefore also counted without it. A value “on a cluster” is a hybrid's on the slab, corrected to the named method on a cluster that is cut from it, and so isn't independent of that hybrid's."], "members": [{"member": "NEt₂", "note": "It lies at whichever site of one amorphous patch its own search chose, so a difference from another member can be that of their sites.", "r²SCAN+rVV10": -0.9, "CCSD(T) on a cluster": -0.9, "HSE06-D3(BJ)": -0.91, "rev-vdW-DF2": -0.78, "RPBE": 0.61, "ωB97M-V": -0.94}, {"member": "NMe₂", "note": "Its own record lists a doubt. It lies at whichever site of one amorphous patch its own search chose, so a difference from another member can be that of their sites. Its saddle is very loose, or another motion's.", "r²SCAN+rVV10": -0.79, "CCSD(T) on a cluster": -0.78, "HSE06-D3(BJ)": -0.82, "rev-vdW-DF2": -0.82, "RPBE": 0.21, "ωB97M-V": -0.79}, {"member": "NSi₂H₆", "note": "It lies at whichever site of one amorphous patch its own search chose, so a difference from another member can be that of their sites.", "r²SCAN+rVV10": -0.07, "CCSD(T) on a cluster": 0.03, "HSE06-D3(BJ)": -0.16, "rev-vdW-DF2": -0.15, "RPBE": 0.86, "ωB97M-V": -0.07}, {"member": "NiPr₂", "note": "It lies at whichever site of one amorphous patch its own search chose, so a difference from another member can be that of their sites.", "r²SCAN+rVV10": -0.89, "CCSD(T) on a cluster": -0.89, "HSE06-D3(BJ)": -0.94, "rev-vdW-DF2": -0.85, "RPBE": 0.58, "ωB97M-V": -0.92}, {"member": "SiH₃", "note": "It lies at whichever site of one amorphous patch its own search chose, so a difference from another member can be that of their sites.", "r²SCAN+rVV10": 1.33, "CCSD(T) on a cluster": 1.5, "HSE06-D3(BJ)": 1.25, "rev-vdW-DF2": 1.31, "RPBE": 2.05, "ωB97M-V": 1.41}], "agreement": {"margin": 0.03, "all methods but CCSD(T) on a cluster and RPBE": {"on_each_member's_sign": {"agree": 5, "disagree": 0}, "on_each_pair's_order": {"agree": 7, "disagree": 1, "too_close_to_tell": 2}}, "all methods": {"on_each_member's_sign": {"agree": 1, "disagree": 4}, "on_each_pair's_order": {"agree": 7, "disagree": 2, "too_close_to_tell": 1}}, "HSE06-D3(BJ) against r²SCAN+rVV10": {"on_each_member's_sign": {"agree": 5, "disagree": 0}, "on_each_pair's_order": {"agree": 9, "disagree": 0, "too_close_to_tell": 1}, "mean_difference": -0.052, "mean_absolute_difference_as_percent_of_the_mean_size": 6.5, "mean_absolute_difference_in_changes_between_members_as_percent_of_their_mean_size": 4.0}, "rev-vdW-DF2 against r²SCAN+rVV10": {"on_each_member's_sign": {"agree": 5, "disagree": 0}, "on_each_pair's_order": {"agree": 7, "disagree": 1, "too_close_to_tell": 2}, "mean_difference": 0.006, "mean_absolute_difference_as_percent_of_the_mean_size": 7.3, "mean_absolute_difference_in_changes_between_members_as_percent_of_their_mean_size": 8.9}, "ωB97M-V against r²SCAN+rVV10": {"on_each_member's_sign": {"agree": 5, "disagree": 0}, "on_each_pair's_order": {"agree": 9, "disagree": 0, "too_close_to_tell": 1}, "mean_difference": 0.002, "mean_absolute_difference_as_percent_of_the_mean_size": 3.8, "mean_absolute_difference_in_changes_between_members_as_percent_of_their_mean_size": 5.1}, "CCSD(T) on a cluster against r²SCAN+rVV10": {"on_each_member's_sign": {"agree": 4, "disagree": 0, "too_close_to_tell": 1}, "on_each_pair's_order": {"agree": 9, "disagree": 0, "too_close_to_tell": 1}, "mean_difference": 0.056, "mean_absolute_difference_as_percent_of_the_mean_size": 7.0, "mean_absolute_difference_in_changes_between_members_as_percent_of_their_mean_size": 8.3}, "RPBE against r²SCAN+rVV10": {"on_each_member's_sign": {"agree": 1, "disagree": 4}, "on_each_pair's_order": {"agree": 7, "disagree": 2, "too_close_to_tell": 1}, "mean_difference": 1.13, "mean_absolute_difference_as_percent_of_the_mean_size": 141.5, "mean_absolute_difference_in_changes_between_members_as_percent_of_their_mean_size": 40.2}}}, {"quantity": "the adsorption energy, in eV", "methods_and_checks": ["Plane-wave PAW DFT on slabs in the DFT code, with no zero-point terms. A learned potential proposed the structures, r²SCAN+rVV10 converged them, and any other method is a single point on those. This sort of step missed our check against measurements. Against 4 measured apparent activation energies, of silanes with silica's OH and of water with Al–CH₃, with zero-point terms added, r²SCAN+rVV10 was off by 0.27 eV on average (31% of their mean size), and too low in 2. On the same structures the error was 0.26 eV (30%) in HSE06-D3(BJ), 0.28 eV (33%) in rev-vdW-DF2, 0.48 eV (56%) in RPBE. Of 5 differences over 0.3 eV between those cases, r²SCAN+rVV10 had the right sign in 3, and was off by 0.45 eV (55%) on average. One reference was measured in supercritical CO₂, and one is our slope through two measured rates. No barrier of a metal precursor, or on a nitride, was checked. As a rough test of energies, one molecule's ligand exchanges in r²SCAN+rVV10 released this share of a whole cycle's measured heat, which includes the film's condensation: 72% for Al₂O₃. RPBE has no dispersion term, so can put a state that dispersion binds, as it does a large adsorbed molecule, far too high. The methods' agreement is therefore also counted without it. A value “on a cluster” is a hybrid's on the slab, corrected to the named method on a cluster that is cut from it, and so isn't independent of that hybrid's."], "members": [{"member": "NEt₂", "note": "It lies at whichever site of one amorphous patch its own search chose, so a difference from another member can be that of their sites.", "r²SCAN+rVV10": -1.11, "CCSD(T) on a cluster": -1.1, "HSE06-D3(BJ)": -1.16, "rev-vdW-DF2": -1.1, "RPBE": 0.01, "ωB97M-V": -1.09}, {"member": "NMe₂", "note": "Its own record lists a doubt. It lies at whichever site of one amorphous patch its own search chose, so a difference from another member can be that of their sites.", "r²SCAN+rVV10": -0.94, "CCSD(T) on a cluster": -0.93, "HSE06-D3(BJ)": -1.02, "rev-vdW-DF2": -0.96, "RPBE": -0.13, "ωB97M-V": -0.9}, {"member": "NSi₂H₆", "note": "It lies at whichever site of one amorphous patch its own search chose, so a difference from another member can be that of their sites.", "r²SCAN+rVV10": -0.66, "CCSD(T) on a cluster": -0.71, "HSE06-D3(BJ)": -0.88, "rev-vdW-DF2": -0.65, "RPBE": 0.34, "ωB97M-V": -0.73}, {"member": "NiPr₂", "note": "It lies at whichever site of one amorphous patch its own search chose, so a difference from another member can be that of their sites.", "r²SCAN+rVV10": -1.1, "CCSD(T) on a cluster": -1.09, "HSE06-D3(BJ)": -1.13, "rev-vdW-DF2": -1.06, "RPBE": 0.32, "ωB97M-V": -1.09}, {"member": "SiH₃", "note": "It lies at whichever site of one amorphous patch its own search chose, so a difference from another member can be that of their sites.", "r²SCAN+rVV10": -0.51, "CCSD(T) on a cluster": -0.56, "HSE06-D3(BJ)": -0.66, "rev-vdW-DF2": -0.52, "RPBE": 0.21, "ωB97M-V": -0.56}], "agreement": {"margin": 0.03, "all methods but CCSD(T) on a cluster and RPBE": {"on_each_member's_sign": {"agree": 5, "disagree": 0}, "on_each_pair's_order": {"agree": 9, "disagree": 0, "too_close_to_tell": 1}}, "all methods": {"on_each_member's_sign": {"agree": 1, "disagree": 3, "too_close_to_tell": 1}, "on_each_pair's_order": {"agree": 4, "disagree": 4, "too_close_to_tell": 2}}, "HSE06-D3(BJ) against r²SCAN+rVV10": {"on_each_member's_sign": {"agree": 5, "disagree": 0}, "on_each_pair's_order": {"agree": 9, "disagree": 0, "too_close_to_tell": 1}, "mean_difference": -0.106, "mean_absolute_difference_as_percent_of_the_mean_size": 12.3, "mean_absolute_difference_in_changes_between_members_as_percent_of_their_mean_size": 29.3}, "rev-vdW-DF2 against r²SCAN+rVV10": {"on_each_member's_sign": {"agree": 5, "disagree": 0}, "on_each_pair's_order": {"agree": 9, "disagree": 0, "too_close_to_tell": 1}, "mean_difference": 0.006, "mean_absolute_difference_as_percent_of_the_mean_size": 2.1, "mean_absolute_difference_in_changes_between_members_as_percent_of_their_mean_size": 8.5}, "ωB97M-V against r²SCAN+rVV10": {"on_each_member's_sign": {"agree": 5, "disagree": 0}, "on_each_pair's_order": {"agree": 9, "disagree": 0, "too_close_to_tell": 1}, "mean_difference": -0.01, "mean_absolute_difference_as_percent_of_the_mean_size": 4.4, "mean_absolute_difference_in_changes_between_members_as_percent_of_their_mean_size": 17.7}, "CCSD(T) on a cluster against r²SCAN+rVV10": {"on_each_member's_sign": {"agree": 5, "disagree": 0}, "on_each_pair's_order": {"agree": 9, "disagree": 0, "too_close_to_tell": 1}, "mean_difference": -0.014, "mean_absolute_difference_as_percent_of_the_mean_size": 3.0, "mean_absolute_difference_in_changes_between_members_as_percent_of_their_mean_size": 11.0}, "RPBE against r²SCAN+rVV10": {"on_each_member's_sign": {"agree": 1, "disagree": 3, "too_close_to_tell": 1}, "on_each_pair's_order": {"agree": 4, "disagree": 4, "too_close_to_tell": 2}, "mean_difference": 1.01, "mean_absolute_difference_as_percent_of_the_mean_size": 117.4, "mean_absolute_difference_in_changes_between_members_as_percent_of_their_mean_size": 104.3}}}, {"quantity": "the reaction energy, in eV", "methods_and_checks": ["Plane-wave PAW DFT on slabs in the DFT code, with no zero-point terms. A learned potential proposed the structures, r²SCAN+rVV10 converged them, and any other method is a single point on those. This sort of step missed our check against measurements. Against 4 measured apparent activation energies, of silanes with silica's OH and of water with Al–CH₃, with zero-point terms added, r²SCAN+rVV10 was off by 0.27 eV on average (31% of their mean size), and too low in 2. On the same structures the error was 0.26 eV (30%) in HSE06-D3(BJ), 0.28 eV (33%) in rev-vdW-DF2, 0.48 eV (56%) in RPBE. Of 5 differences over 0.3 eV between those cases, r²SCAN+rVV10 had the right sign in 3, and was off by 0.45 eV (55%) on average. One reference was measured in supercritical CO₂, and one is our slope through two measured rates. No barrier of a metal precursor, or on a nitride, was checked. As a rough test of energies, one molecule's ligand exchanges in r²SCAN+rVV10 released this share of a whole cycle's measured heat, which includes the film's condensation: 72% for Al₂O₃. RPBE has no dispersion term, so can put a state that dispersion binds, as it does a large adsorbed molecule, far too high. The methods' agreement is therefore also counted without it. A value “on a cluster” is a hybrid's on the slab, corrected to the named method on a cluster that is cut from it, and so isn't independent of that hybrid's."], "members": [{"member": "NEt₂", "note": "It lies at whichever site of one amorphous patch its own search chose, so a difference from another member can be that of their sites.", "r²SCAN+rVV10": -0.8, "HSE06-D3(BJ)": -0.84, "rev-vdW-DF2": -0.76, "RPBE": -0.65, "ωB97M-V": -0.8}, {"member": "NMe₂", "note": "Its own record lists a doubt. It lies at whichever site of one amorphous patch its own search chose, so a difference from another member can be that of their sites.", "r²SCAN+rVV10": -0.72, "HSE06-D3(BJ)": -0.78, "rev-vdW-DF2": -0.69, "RPBE": -0.52, "ωB97M-V": -0.73}, {"member": "NSi₂H₆", "note": "It lies at whichever site of one amorphous patch its own search chose, so a difference from another member can be that of their sites.", "r²SCAN+rVV10": -0.57, "HSE06-D3(BJ)": -0.62, "rev-vdW-DF2": -0.57, "RPBE": -0.41, "ωB97M-V": -0.59}, {"member": "NiPr₂", "note": "It lies at whichever site of one amorphous patch its own search chose, so a difference from another member can be that of their sites.", "r²SCAN+rVV10": -0.82, "HSE06-D3(BJ)": -0.85, "rev-vdW-DF2": -0.79, "RPBE": -0.69, "ωB97M-V": -0.79}, {"member": "SiH₃", "note": "It lies at whichever site of one amorphous patch its own search chose, so a difference from another member can be that of their sites.", "r²SCAN+rVV10": -1.08, "CCSD(T) on a cluster": -1.19, "HSE06-D3(BJ)": -1.02, "rev-vdW-DF2": -1.02, "RPBE": -0.66, "ωB97M-V": -1.19}], "agreement": {"margin": 0.03, "all methods but RPBE and CCSD(T) on a cluster": {"on_each_member's_sign": {"agree": 5, "disagree": 0}, "on_each_pair's_order": {"agree": 9, "disagree": 0, "too_close_to_tell": 1}}, "all methods": {"on_each_member's_sign": {"agree": 5, "disagree": 0}, "on_each_pair's_order": {"agree": 7, "disagree": 0, "too_close_to_tell": 3}}, "HSE06-D3(BJ) against r²SCAN+rVV10": {"on_each_member's_sign": {"agree": 5, "disagree": 0}, "on_each_pair's_order": {"agree": 9, "disagree": 0, "too_close_to_tell": 1}, "mean_difference": -0.024, "mean_absolute_difference_as_percent_of_the_mean_size": 6.0, "mean_absolute_difference_in_changes_between_members_as_percent_of_their_mean_size": 23.2}, "rev-vdW-DF2 against r²SCAN+rVV10": {"on_each_member's_sign": {"agree": 5, "disagree": 0}, "on_each_pair's_order": {"agree": 9, "disagree": 0, "too_close_to_tell": 1}, "mean_difference": 0.032, "mean_absolute_difference_as_percent_of_the_mean_size": 4.0, "mean_absolute_difference_in_changes_between_members_as_percent_of_their_mean_size": 11.6}, "ωB97M-V against r²SCAN+rVV10": {"on_each_member's_sign": {"agree": 5, "disagree": 0}, "on_each_pair's_order": {"agree": 9, "disagree": 0, "too_close_to_tell": 1}, "mean_difference": -0.022, "mean_absolute_difference_as_percent_of_the_mean_size": 4.3, "mean_absolute_difference_in_changes_between_members_as_percent_of_their_mean_size": 26.8}, "RPBE against r²SCAN+rVV10": {"on_each_member's_sign": {"agree": 5, "disagree": 0}, "on_each_pair's_order": {"agree": 7, "disagree": 0, "too_close_to_tell": 3}, "mean_difference": 0.212, "mean_absolute_difference_as_percent_of_the_mean_size": 26.6, "mean_absolute_difference_in_changes_between_members_as_percent_of_their_mean_size": 56.2}}}]}